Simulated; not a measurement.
{"series": "Scattering at the faces of Ir (fcc), with an ordered layer of O, with one on each of the face's smallest repeats", "what_changes": "the face", "about": "These values are gathered from the members' own records, and the series may have further members that aren't given here. A pair of members is compared in the methods that have both. The methods disagree on it if two put it in opposite orders, each by more than any stated margin, and it's otherwise too close to tell if one is within that margin. Signs are counted likewise. A percentage is null where the mean size is within the margin. Agreement between methods doesn't show that they're right.", "quantities": [{"quantity": "drift_lost", "methods_and_checks": ["Plane-wave PAW DFT in the DFT code gave the probabilities with which the face reflects each Bloch state at the Fermi level of a half-infinite crystal into each other one. Boltzmann's equation then gave what that costs a current along the face, with the crystal's own band velocities and one mean free path for all states. Nothing is fitted. Structures were relaxed in r²SCAN (with rVV10 under a sheet), in cells about 1 nm wide, but for steps and ordered layers. A learned potential first relaxed any defects and roughness, and annealed or melted any cover that was laid at random, which may have ordered. All methods share those structures. Faces and their endings were chosen by their geometry, and not by their energies. drift_lost is 0 for a face that keeps every electron's velocity along it, and 1 for a diffuse one, and it passes 1 where electrons are turned back. One minus it is the specularity that gives a thick film the same resistivity under Fuchs' boundary condition on this crystal's own Fermi surface. That isn't the one that the free-electron formula would fit, nor the share that keeps its wavevector. The added resistivity times the thickness is for one such face on a film that is much thicker than the mean free path, and doesn't depend on that path. Both are means over the current's directions in the face, unless one is named. A point defect's cross-section is the rise in drift_lost over the flat bare face's, times the area for each defect. The atoms are frozen. Left out are roughness on scales beyond the cell, any conduction by surface states or by a covering layer itself, collisions while an electron lingers at the face, and a thin film's own quantised bands. This method missed its lab check. The main method differed from 14 measured rises in resistivity of thin single-crystal films, of 6 elemental metals, by a factor of 1.8 on average (all too low), with a guessed roughness or cover and the other face diffuse. In the one magnet it was over fourfold too low. It differed from 12 measured effects of covering or roughening a face by a factor of 2.0 on average, and on differences between one metal's covers did hardly better than predicting none. Nearly all of those measurements are from one laboratory. No compound has a firm check. Earlier calculations of scattering at faces missed too. For adsorbates in eight small cells, a cutoff of 570 eV, a thicker slab and a denser self-consistent mesh each moved drift_lost by at most 1.5%, four times the summed k-points by at most 3% (but one bare face's by 7%), and a deeper and finer relaxation by at most 6%. Cells 1.5 times as wide moved it by at most 3% for four rough faces and by +13% for an oxidised one, and raised four lone adsorbates' cross-sections by 0 to 23%. A smearing of 0.2 eV can itself change a face's reflections. Quantum wave packets, in tight-binding models fitted to DFT, were run on wide unrelaxed films 4 to 10 nm thick, with a lifetime of 15 fs. Their rise over the bulk's resistivity was the following multiple of this model's for the same finite film: 1.07 to 1.4 for rough Cu(111) and Cu(100), 1.4 to 1.6 for rough Rh(111), 1.6 to 2.4 for rough Mo(100), 0.8 to 0.9 for flat Cu(111), 1.2 to 1.3 for flat Rh(111), and 1.6 to 1.9 for flat Mo(100). On flat Cu(100) they gave a rise of 2 to 4%, where this model gives under 0.5%."], "members": [{"member": "Ir(111)", "note": "It has one in each 6.4 Å². The layer's amount and order were imposed, and its stability wasn't tested. The layer was given the face's own period, so it can change no wavevector along it, as one with a moiré or with disorder could.", "r²SCAN": 0.495, "PBEsol": 0.516, "LAK": 0.473, "PBEsol+SOC": 0.494}, {"member": "Ir(100)", "note": "It has one in each 7.4 Å². The layer's amount and order were imposed, and its stability wasn't tested. The layer was given the face's own period, so it can change no wavevector along it, as one with a moiré or with disorder could.", "r²SCAN": 0.195, "PBEsol": 0.181, "LAK": 0.2, "PBEsol+SOC": 0.224}], "agreement": {"margin": 0.02, "all methods": {"on_each_member's_sign": {"agree": 2, "disagree": 0}, "on_each_pair's_order": {"agree": 1, "disagree": 0}}, "PBEsol against r²SCAN": {"on_each_member's_sign": {"agree": 2, "disagree": 0}, "on_each_pair's_order": {"agree": 1, "disagree": 0}, "mean_difference": 0.0035, "mean_absolute_difference_as_percent_of_the_mean_size": 5.1, "mean_absolute_difference_in_changes_between_members_as_percent_of_their_mean_size": 11.7}, "LAK against r²SCAN": {"on_each_member's_sign": {"agree": 2, "disagree": 0}, "on_each_pair's_order": {"agree": 1, "disagree": 0}, "mean_difference": -0.0085, "mean_absolute_difference_as_percent_of_the_mean_size": 3.9, "mean_absolute_difference_in_changes_between_members_as_percent_of_their_mean_size": 9.0}, "PBEsol+SOC against r²SCAN": {"on_each_member's_sign": {"agree": 2, "disagree": 0}, "on_each_pair's_order": {"agree": 1, "disagree": 0}, "mean_difference": 0.014, "mean_absolute_difference_as_percent_of_the_mean_size": 4.3, "mean_absolute_difference_in_changes_between_members_as_percent_of_their_mean_size": 10.0}}}, {"quantity": "one face's added resistivity times the film's thickness, in µΩ cm nm", "methods_and_checks": ["Plane-wave PAW DFT in the DFT code gave the probabilities with which the face reflects each Bloch state at the Fermi level of a half-infinite crystal into each other one. Boltzmann's equation then gave what that costs a current along the face, with the crystal's own band velocities and one mean free path for all states. Nothing is fitted. Structures were relaxed in r²SCAN (with rVV10 under a sheet), in cells about 1 nm wide, but for steps and ordered layers. A learned potential first relaxed any defects and roughness, and annealed or melted any cover that was laid at random, which may have ordered. All methods share those structures. Faces and their endings were chosen by their geometry, and not by their energies. drift_lost is 0 for a face that keeps every electron's velocity along it, and 1 for a diffuse one, and it passes 1 where electrons are turned back. One minus it is the specularity that gives a thick film the same resistivity under Fuchs' boundary condition on this crystal's own Fermi surface. That isn't the one that the free-electron formula would fit, nor the share that keeps its wavevector. The added resistivity times the thickness is for one such face on a film that is much thicker than the mean free path, and doesn't depend on that path. Both are means over the current's directions in the face, unless one is named. A point defect's cross-section is the rise in drift_lost over the flat bare face's, times the area for each defect. The atoms are frozen. Left out are roughness on scales beyond the cell, any conduction by surface states or by a covering layer itself, collisions while an electron lingers at the face, and a thin film's own quantised bands. This method missed its lab check. The main method differed from 14 measured rises in resistivity of thin single-crystal films, of 6 elemental metals, by a factor of 1.8 on average (all too low), with a guessed roughness or cover and the other face diffuse. In the one magnet it was over fourfold too low. It differed from 12 measured effects of covering or roughening a face by a factor of 2.0 on average, and on differences between one metal's covers did hardly better than predicting none. Nearly all of those measurements are from one laboratory. No compound has a firm check. Earlier calculations of scattering at faces missed too. For adsorbates in eight small cells, a cutoff of 570 eV, a thicker slab and a denser self-consistent mesh each moved drift_lost by at most 1.5%, four times the summed k-points by at most 3% (but one bare face's by 7%), and a deeper and finer relaxation by at most 6%. Cells 1.5 times as wide moved it by at most 3% for four rough faces and by +13% for an oxidised one, and raised four lone adsorbates' cross-sections by 0 to 23%. A smearing of 0.2 eV can itself change a face's reflections. Quantum wave packets, in tight-binding models fitted to DFT, were run on wide unrelaxed films 4 to 10 nm thick, with a lifetime of 15 fs. Their rise over the bulk's resistivity was the following multiple of this model's for the same finite film: 1.07 to 1.4 for rough Cu(111) and Cu(100), 1.4 to 1.6 for rough Rh(111), 1.6 to 2.4 for rough Mo(100), 0.8 to 0.9 for flat Cu(111), 1.2 to 1.3 for flat Rh(111), and 1.6 to 1.9 for flat Mo(100). On flat Cu(100) they gave a rise of 2 to 4%, where this model gives under 0.5%."], "members": [{"member": "Ir(111)", "note": "It has one in each 6.4 Å². The layer's amount and order were imposed, and its stability wasn't tested. The layer was given the face's own period, so it can change no wavevector along it, as one with a moiré or with disorder could.", "r²SCAN": 2.9, "PBEsol": 3.03, "LAK": 2.8, "PBEsol+SOC": 3.08}, {"member": "Ir(100)", "note": "It has one in each 7.4 Å². The layer's amount and order were imposed, and its stability wasn't tested. The layer was given the face's own period, so it can change no wavevector along it, as one with a moiré or with disorder could.", "r²SCAN": 1.44, "PBEsol": 1.33, "LAK": 1.5, "PBEsol+SOC": 1.72}], "agreement": {"margin": 0.3, "all methods": {"on_each_member's_sign": {"agree": 2, "disagree": 0}, "on_each_pair's_order": {"agree": 1, "disagree": 0}}, "PBEsol against r²SCAN": {"on_each_member's_sign": {"agree": 2, "disagree": 0}, "on_each_pair's_order": {"agree": 1, "disagree": 0}, "mean_difference": 0.01, "mean_absolute_difference_as_percent_of_the_mean_size": 5.5, "mean_absolute_difference_in_changes_between_members_as_percent_of_their_mean_size": 16.4}, "LAK against r²SCAN": {"on_each_member's_sign": {"agree": 2, "disagree": 0}, "on_each_pair's_order": {"agree": 1, "disagree": 0}, "mean_difference": -0.02, "mean_absolute_difference_as_percent_of_the_mean_size": 3.7, "mean_absolute_difference_in_changes_between_members_as_percent_of_their_mean_size": 11.0}, "PBEsol+SOC against r²SCAN": {"on_each_member's_sign": {"agree": 2, "disagree": 0}, "on_each_pair's_order": {"agree": 1, "disagree": 0}, "mean_difference": 0.23, "mean_absolute_difference_as_percent_of_the_mean_size": 10.6, "mean_absolute_difference_in_changes_between_members_as_percent_of_their_mean_size": 6.8}}}]}